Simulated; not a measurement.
{"formula": "BaAgAl2", "space_group": "R-3m", "property": "relaxed structure and formation energy", "method": {"name": "r²SCAN", "program": "dft", "known_error": "On alloys and other crystals with few anions or none in our tests, it missed measured formation enthalpies by 0.05 eV per atom and volumes by 1.5% on average. Its competing phases and elements may have used any of our builds. Put on one zero, their energies agreed within 0.13 meV per atom in nine of ten, but about one magnetic run in fifty ended in another state."}, "notes": ["A learned potential took the relaxation's first steps, and DFT finished it. No distortion of lower symmetry was looked for, except any that an order of spins or orbitals brings, so the crystal may be unstable against one.", "The hull is built from a list of measured and predicted phases of these elements, in the same method. Most of those were relaxed by a learned potential and then loosely by DFT, which in a few left the potential's cell as it was.", "In our tests the cohesive energies of 22 transition metals missed by 0.4 eV per atom on average, and a compound carries its elements' errors in proportion.", "The states at the Fermi level are averaged over about 0.1 eV.", "The formation energy is relative to bcc Ba, fcc Ag and fcc Al.", "Our list of phases has no other structure of this formula, so none was compared."], "caution": "Some of these results are doubtful; see the notes after them.", "values": {"formation_energy_eV_per_atom": -0.241, "energy_above_hull_meV_per_atom": 62, "cohesive_energy_eV_per_atom": 3.26, "band_gap_eV": 0.0, "states_at_fermi_level_per_eV_per_atom": 0.43, "unenhanced_sommerfeld_coefficient_mJ_per_K2_per_mol_of_atoms": 1.01, "density_g_per_cm3": 4.59, "volume_Å3_per_atom": 27.04, "magnetic_order": "ferromagnetic", "kind_of_order_is_decided_in_this_method": true, "net_moment_μB_per_formula_unit": 0.71, "dimensions_of_bonding": 3, "is_polar": false, "nearest_neighbours_Å": {"Ag–Al": 2.65, "Ba–Al": 3.62}, "neighbours": {"Ba": "8 Al (6 at 3.62 and 2 at 3.68 Å), 6 Ag at 4.04 Å and 6 Ba at 4.48 Å", "Ag": "6 Al at 2.65 Å and 6 Ba at 4.04 Å", "Al": "3 Ag at 2.65 Å, 3 Al at 2.83 Å and 4 Ba (3 at 3.62 and 1 at 3.68 Å)"}, "lowest_mixture_of_other_formulas": [{"formula": "Ba2Ag5Al5", "space_group": "Amm2", "share_of_atoms": 0.6, "formation_energy_eV_per_atom": -0.306, "structure_is_from": "the Materials Project"}, {"formula": "Ba21Al40", "space_group": "P31m", "share_of_atoms": 0.218, "formation_energy_eV_per_atom": -0.298, "structure_is_from": "the Materials Project"}, {"formula": "Ba7Al10", "space_group": "R-3m", "share_of_atoms": 0.182, "formation_energy_eV_per_atom": -0.299, "structure_is_from": "the Materials Project"}], "energy_above_that_mixture_meV_per_atom": 62}, "structure": {"cell": {"a": 4.484, "c": 18.632}, "sites": [["Ba", "3a", 0, 0, 0], ["Ag", "3b", 0, 0, 0.5], ["Al", "6c", 0, 0, 0.1976]], "relaxed_in": "r²SCAN", "before_relaxation": {"source": "a calculated one from the Alexandria database", "space_group": "R-3m", "cell": {"a": 4.504, "c": 18.652}, "sites": [["Ba", "3a", 0, 0, 0], ["Ag", "3b", 0, 0, 0.5], ["Al", "6c", 0, 0, 0.1999]]}}, "notes_on_the_results": {"notes": ["DFT often gives a metal weak moments that the real one lacks, so this one's may not be real."]}, "run_times": {"relaxation_and_ground_state": ["The learned potential PET-MAD, first guess at the structure, which DFT may not use (4 atoms): 13 s on 4 vCPUs (AMD EPYC).", "r²SCAN single point, 8 runs: from 8 s (4 atoms, 338 k-points, spin-polarised, light settings) to 1.9 min (8 atoms, 160 k-points, spin-polarised, light settings) on 4 vCPUs (Intel Xeon), summing to 3.7 min.", "r²SCAN single point (8 atoms, 196 k-points, spin-polarised, light settings): 9 s on 16 vCPUs (Intel Xeon).", "r²SCAN relaxation (4 atoms, 392 k-points, spin-polarised, 5 steps): 44 s on 4 vCPUs (Intel Xeon).", "r²SCAN relaxation, 2 runs (4 atoms, 2,646 k-points): 13 s (spin-polarised, 5 steps) and 18 s (6 steps) on 16 vCPUs.", "r²SCAN single point with band energies (4 atoms, 2,646 k-points, bands at 213 k-points, spin-polarised): 47 s on 16 vCPUs (Intel Xeon).", "Together these used 42 vCPU-minutes."]}}